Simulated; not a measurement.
{"material": "amorphous SiO₂/largely crystalline HfO₂ with an oxide layer of 75% Sr and 25% Nd", "family": "dipole layers between amorphous silica and largely crystalline hafnia", "design": {"dopant": "Nd", "codopant": "Sr", "share": 75}, "added_cations_1e14_per_cm2": {"Nd": 1.81, "Sr": 5.44}, "method": "Learned potentials made this structure. NEP89 quenched the two films, and PET-MAD relaxed them, and then, with every mass set to 25 u, melted the middle of the stack at 5000 K, held it at 3200 K for 4.5 ps, cooled it to 1400 K in 9 ps and then to 100 K, and relaxed it. r²SCAN in our DFT code at 500 eV (PAW, Γ point, dipole correction) then relaxed it for up to 12 steps, towards 0.12 eV/Å. Atoms tagged 0 stayed where the potentials put them, and those tagged 2 moved as one body. The undoped stacks' and crystalline oxides' values were calculated beforehand in our DFT code, with the same PAW files. A threshold shift is the vacuum step of a blank, which is the same stack with a layer of HfO₂, less this stack's. The learned potential is poor for open 4f shells, so it melted La in place of Nd, and only the DFT relaxation tells the two apart. There Nd is trivalent, with its 4f electrons held in the core, so their levels are left out of the gap.", "check_against_measurements": "This method missed its check: for six elements, differences between mean shifts were 0.32 V off, where 0.25 was allowed and predicting no change gives 0.44. That supports a large change's direction, and not its size. The other quantities are unchecked. No measured shift was compared for Nd. Measured with Sr alone, in other stacks: the most negative of five caps of unknown dose (Kirsch et al., Applied Physics Letters, 2008), whose shifts were 0.25 to 0.6 V in size (Sivasubramani et al., VLSI Symposium 2007).", "limits": "There is no silicon channel, gate metal or fixed charge, and the layer was put at the interface by hand. The potentials have no explicit long-range electrostatics. PET-MAD's energies favour large dipoles more than r²SCAN's do, so it probably exaggerates differences between layers. The slab's free faces can set its gap. The melt's height is fixed by an assumed volume for each oxide, which the added thickness mostly repeats.", "note": "This is one small glass. Its step scatters from glass to glass by 0.6 to 1.2 V, depending on the layer, so only the mean of many is a prediction. A state's shares are as our DFT code divides it among the atoms, and another division would give other shares.", "caution": "Some of these results are doubtful; see the notes after them.", "zero_of_the_shifts": "The blank only adds HfO₂ to HfO₂, which should shift nothing, yet its vacuum step lies 0.26 ± 0.05 V from that of the stack with no layer, for an unknown cause. So the zero of these shifts is unsure by about that much, and those from the blank were mostly more negative than the measured ones.", "threshold_shift_of_all_cells_V": {"mean": -0.955, "standard_error": 0.083, "cells": 128, "mean_from_the_stack_with_no_layer": -0.69}, "r2SCAN": {"vacuum_step_hafnia_less_silica_eV": -1.023, "slab_gap_eV": 3.903, "highest_filled_state_shares": {"O": 0.95, "Si": 0.0, "Hf": 0.04, "Sr": 0.0, "Nd": 0.01}, "lowest_empty_state_shares": {"O": 0.38, "Si": 0.0, "Hf": 0.62, "Sr": 0.0, "Nd": 0.0}, "threshold_shift_V": -0.652, "largest_force_left_eV_per_angstrom": 0.101, "dopants": {"Nd": {"effective_coordination_number": 5.93, "oxygen_bond_angstrom": 2.402, "share_of_its_oxygens_on_Si": 0.23, "share_of_its_oxygens_on_Hf": 0.77}, "Sr": {"effective_coordination_number": 5.01, "oxygen_bond_angstrom": 2.531, "share_of_its_oxygens_on_Si": 0.63, "share_of_its_oxygens_on_Hf": 0.44}}, "Si_O_Si_bridges": 42, "oxygens_on_one_Si": 12, "O_O_bonds": 0}, "structure_from_the_learned_potentials": {"cell_angstrom": [10.5, 10.5, 29.0], "elements": "O O O Si O O O Si Si Si O O O O Si O O O O O O O O O O Si Si O O O Si Si O Si O O Si O O O Si Si Si O Si O O Si O O O O O O O O Si O Si O O Si Si O Si O Si Si O Si O O O Hf O O Hf O O Hf O O O Hf O O Hf Hf Hf O O Hf Hf O O O Hf Hf O O O O O O O Hf O Hf Hf Hf O O O O O O O Hf O O Hf O O Hf O Hf O O O Hf Hf O Hf O O O O O O O O Hf Hf O O O O Sr O Nd O O Sr Sr Sr O Sr O Sr O Nd", "tags": "10011101101011011000001010011010111000100000101001110010001011000011011122122111111212222111221121222212211112121222111122112111111121211222212111111111111111111", "positions_angstrom": [[8.205, 2.028, 14.048], [8.244, 7.063, 5.118], [1.873, 1.411, 6.937], [5.74, 4.448, 15.079], [6.685, 4.345, 13.75], [2.256, 6.305, 10.148], [1.326, 9.439, 7.206], [6.175, 10.108, 11.107], [9.752, 2.626, 9.56], [7.905, 9.722, 8.413], [8.172, 7.94, 13.952], [9.821, 8.393, 6.396], [5.605, 7.115, 13.613], [6.363, 5.58, 16.055], [4.308, 3.884, 6.326], [2.438, 0.914, 11.515], [7.81, 3.489, 11.794], [9.495, 9.501, 8.743], [7.973, 9.884, 5.202], [5.726, 4.216, 5.603], [7.394, 2.097, 5.47], [3.8, 10.243, 7.431], [10.489, 0.0, 12.215], [7.485, 3.846, 7.519], [1.084, 2.135, 13.406], [7.238, 3.66, 5.906], [0.405, 1.994, 6.686], [0.276, 2.266, 10.757], [5.87, 3.199, 10.013], [1.698, 5.361, 7.673], [4.155, 6.363, 13.633], [2.68, 9.256, 8.054], [3.457, 4.007, 10.406], [3.029, 9.964, 11.068], [8.307, 1.902, 9.844], [7.784, 0.582, 7.532], [1.443, 4.853, 6.142], [3.001, 4.612, 5.632], [5.743, 2.999, 15.761], [8.394, 4.509, 5.128], [8.338, 4.94, 8.377], [3.43, 1.327, 7.327], [1.965, 6.646, 8.612], [0.536, 7.417, 8.669], [6.628, 8.401, 13.836], [4.382, 4.26, 7.93], [7.425, 5.818, 9.331], [0.031, 8.687, 7.799], [7.431, 8.528, 7.375], [2.298, 9.634, 9.591], [6.502, 1.138, 11.536], [4.085, 5.929, 12.033], [0.649, 3.451, 6.05], [0.347, 5.81, 5.339], [7.063, 9.691, 9.794], [4.195, 2.248, 6.239], [9.213, 5.822, 5.654], [9.158, 5.789, 7.281], [7.106, 2.415, 10.766], [9.852, 1.128, 5.806], [2.579, 8.805, 12.036], [0.905, 1.335, 12.005], [8.248, 0.815, 5.979], [3.086, 7.684, 7.993], [8.273, 8.459, 5.959], [10.147, 2.132, 8.082], [2.797, 5.224, 11.255], [4.394, 3.332, 9.279], [3.798, 1.894, 8.799], [8.077, 3.488, 13.445], [1.674, 4.952, 12.322], [4.621, 10.016, 10.743], [9.1, 1.05, 21.606], [5.177, 9.887, 22.307], [7.407, 5.821, 18.672], [3.903, 2.744, 23.505], [5.376, 6.207, 21.994], [9.088, 0.25, 16.951], [9.417, 7.934, 21.203], [3.449, 4.235, 19.501], [2.09, 9.643, 20.176], [9.804, 5.859, 19.922], [3.564, 9.555, 15.939], [2.796, 7.77, 23.251], [0.894, 6.329, 16.155], [1.008, 4.42, 21.812], [5.27, 2.674, 21.964], [7.73, 1.007, 23.143], [0.339, 6.416, 21.794], [9.535, 7.727, 17.922], [9.757, 2.497, 19.252], [5.274, 9.385, 16.995], [2.556, 4.423, 23.114], [3.357, 9.724, 23.7], [8.855, 3.786, 21.331], [7.165, 6.745, 21.034], [10.438, 2.618, 22.071], [2.991, 0.786, 19.413], [5.976, 8.155, 22.796], [6.825, 5.995, 23.492], [3.762, 4.327, 21.469], [6.291, 4.393, 21.587], [7.228, 2.99, 18.45], [8.69, 9.528, 23.105], [1.102, 8.365, 22.342], [0.57, 6.237, 18.307], [4.753, 2.526, 19.77], [2.287, 7.962, 16.012], [8.592, 4.28, 19.329], [7.951, 7.629, 22.666], [6.617, 8.06, 17.836], [9.099, 2.677, 23.624], [6.17, 0.621, 17.478], [1.425, 2.753, 23.677], [1.527, 6.178, 23.555], [1.08, 0.761, 22.136], [9.723, 9.879, 19.592], [8.069, 7.702, 19.472], [9.763, 4.574, 17.658], [4.555, 6.202, 19.741], [10.188, 9.857, 21.543], [3.83, 7.797, 21.593], [1.632, 8.1, 18.008], [5.34, 2.465, 17.68], [6.114, 0.064, 23.882], [5.576, 6.211, 17.903], [7.113, 9.254, 20.296], [2.089, 2.61, 19.87], [4.025, 7.452, 17.356], [3.113, 8.043, 19.517], [0.864, 2.815, 18.148], [4.296, 9.708, 18.898], [7.862, 4.321, 22.99], [4.622, 4.407, 17.848], [6.393, 0.946, 21.578], [1.735, 6.597, 20.1], [1.874, 4.619, 18.271], [6.624, 2.76, 23.473], [9.255, 6.053, 23.002], [3.78, 0.948, 21.629], [3.981, 6.035, 23.513], [0.025, 9.661, 17.707], [2.656, 1.143, 23.275], [3.478, 1.76, 17.568], [2.902, 7.071, 14.288], [6.231, 9.256, 15.126], [6.549, 9.164, 12.359], [0.478, 8.319, 11.314], [4.292, 4.946, 14.488], [7.79, 0.716, 19.338], [0.787, 9.338, 15.737], [0.701, 2.721, 16.16], [9.201, 10.302, 14.329], [6.591, 5.755, 11.413], [2.266, 0.966, 15.459], [1.287, 0.716, 18.118], [8.689, 6.499, 15.904], [9.225, 4.46, 14.083], [8.591, 2.565, 16.363], [9.462, 4.206, 9.361], [1.05, 4.354, 14.467]]}, "structure_after_r2SCAN": {"cell_angstrom": [10.5, 10.5, 29.0], "elements": "O O O Si O O O Si Si Si O O O O Si O O O O O O O O O O Si Si O O O Si Si O Si O O Si O O O Si Si Si O Si O O Si O O O O O O O O Si O Si O O Si Si O Si O Si Si O Si O O O Hf O O Hf O O Hf O O O Hf O O Hf Hf Hf O O Hf Hf O O O Hf Hf O O O O O O O Hf O Hf Hf Hf O O O O O O O Hf O O Hf O O Hf O Hf O O O Hf Hf O Hf O O O O O O O O Hf Hf O O O O Sr O Nd O O Sr Sr Sr O Sr O Sr O Nd", "tags": "10011101101011011000001010011010111000100000101001110010001011000011011122122111111212222111221121222212211112121222111122112111111121211222212111111111111111111", "positions_angstrom": [[8.119, 2.04, 13.857], [8.244, 7.063, 5.118], [1.873, 1.411, 6.937], [5.559, 4.348, 14.913], [6.523, 4.292, 13.591], [2.237, 6.32, 10.144], [1.326, 9.439, 7.206], [6.115, 10.168, 11.027], [9.697, 2.634, 9.532], [7.905, 9.722, 8.413], [7.912, 7.863, 13.779], [9.821, 8.393, 6.396], [5.34, 7.131, 13.572], [6.156, 5.487, 15.885], [4.308, 3.884, 6.326], [2.39, 0.966, 11.432], [7.781, 3.574, 11.661], [9.495, 9.501, 8.743], [7.973, 9.884, 5.202], [5.726, 4.216, 5.603], [7.394, 2.097, 5.47], [3.8, 10.243, 7.431], [10.522, -0.078, 12.181], [7.485, 3.846, 7.519], [1.007, 2.154, 13.314], [7.238, 3.66, 5.906], [0.405, 1.994, 6.686], [0.168, 2.22, 10.738], [5.781, 3.261, 10.025], [1.698, 5.361, 7.673], [3.946, 6.289, 13.539], [2.68, 9.256, 8.054], [3.279, 3.942, 10.331], [3.038, 10.042, 11.007], [8.217, 1.962, 9.742], [7.784, 0.582, 7.532], [1.443, 4.853, 6.142], [3.001, 4.612, 5.632], [5.593, 2.897, 15.584], [8.394, 4.509, 5.128], [8.338, 4.94, 8.377], [3.43, 1.327, 7.327], [1.965, 6.646, 8.612], [0.536, 7.417, 8.669], [6.388, 8.398, 13.736], [4.382, 4.26, 7.93], [7.442, 5.824, 9.337], [0.031, 8.687, 7.799], [7.431, 8.528, 7.375], [2.268, 9.618, 9.583], [6.501, 1.175, 11.486], [3.982, 5.82, 11.959], [0.649, 3.451, 6.05], [0.347, 5.81, 5.339], [7.057, 9.694, 9.78], [4.195, 2.248, 6.239], [9.213, 5.822, 5.654], [9.158, 5.789, 7.281], [7.046, 2.471, 10.7], [9.852, 1.128, 5.806], [2.743, 8.881, 12.031], [0.852, 1.311, 11.948], [8.248, 0.815, 5.979], [3.086, 7.684, 7.993], [8.273, 8.459, 5.959], [10.147, 2.132, 8.082], [2.672, 5.152, 11.208], [4.328, 3.339, 9.274], [3.798, 1.894, 8.799], [7.969, 3.514, 13.301], [1.496, 4.947, 12.224], [4.592, 10.178, 10.549], [8.743, 0.981, 21.361], [4.819, 9.818, 22.062], [7.077, 5.733, 18.459], [3.545, 2.675, 23.259], [5.018, 6.138, 21.749], [8.819, 0.192, 16.728], [9.071, 7.872, 20.954], [3.127, 4.187, 19.256], [1.753, 9.558, 19.916], [9.472, 5.794, 19.696], [3.31, 9.442, 15.702], [2.438, 7.701, 23.006], [0.593, 6.23, 15.937], [0.651, 4.351, 21.566], [4.912, 2.605, 21.719], [7.372, 0.938, 22.897], [-0.019, 6.347, 21.549], [9.229, 7.659, 17.705], [9.449, 2.417, 19.112], [4.989, 9.345, 16.834], [2.198, 4.354, 22.868], [2.999, 9.656, 23.454], [8.501, 3.723, 21.104], [6.817, 6.678, 20.79], [10.08, 2.549, 21.826], [2.68, 0.694, 19.171], [5.618, 8.087, 22.551], [6.467, 5.926, 23.246], [3.405, 4.258, 21.223], [5.933, 4.324, 21.342], [6.934, 2.886, 18.294], [8.332, 9.459, 22.859], [0.744, 8.296, 22.096], [0.251, 6.155, 18.096], [4.428, 2.478, 19.533], [2.025, 7.879, 15.82], [8.256, 4.218, 19.13], [7.594, 7.56, 22.42], [6.281, 7.964, 17.621], [8.741, 2.608, 23.378], [5.94, 0.531, 17.373], [1.068, 2.684, 23.431], [1.169, 6.11, 23.31], [0.722, 0.692, 21.89], [9.414, 9.834, 19.345], [7.725, 7.635, 19.238], [9.444, 4.466, 17.469], [4.237, 6.118, 19.502], [9.83, 9.788, 21.297], [3.472, 7.728, 21.347], [1.318, 8.01, 17.78], [5.069, 2.374, 17.5], [5.756, -0.005, 23.637], [5.262, 6.119, 17.675], [6.805, 9.197, 20.063], [1.807, 2.536, 19.586], [3.708, 7.357, 17.13], [2.794, 7.959, 19.292], [0.518, 2.753, 17.956], [3.995, 9.599, 18.717], [7.505, 4.252, 22.744], [4.296, 4.31, 17.587], [6.036, 0.877, 21.332], [1.414, 6.499, 19.862], [1.556, 4.544, 18.024], [6.266, 2.691, 23.227], [8.897, 5.984, 22.756], [3.422, 0.879, 21.383], [3.624, 5.966, 23.268], [-0.268, 9.586, 17.492], [2.298, 1.074, 23.03], [3.292, 1.514, 17.31], [2.604, 6.916, 14.106], [6.05, 9.293, 15.006], [6.333, 9.175, 12.275], [0.659, 8.164, 11.449], [4.103, 4.866, 14.373], [7.531, 0.673, 19.159], [0.506, 9.242, 15.519], [0.419, 2.668, 15.968], [8.984, 10.243, 14.142], [6.513, 5.86, 11.388], [1.986, 0.87, 15.283], [0.989, 0.662, 17.87], [8.448, 6.425, 15.692], [9.073, 4.517, 13.941], [8.287, 2.477, 16.191], [9.48, 4.222, 9.338], [0.84, 4.32, 14.368]]}, "notes_on_the_results": {"known_limit": "Where our DFT code holds a lanthanide's 4f shell in the core, it uses pslibrary's PAW files with an added f projector. That projector was set by agreement with VASP, so a repeat in VASP isn't wholly independent. "}, "run_times": ["melt and quench of 2 cells with the learned potential PET-MAD, 64 runs (161 atoms): 1,930 to 5,712 s each on 4 vCPUs (AMD EPYC, Intel Xeon).", "r²SCAN relaxation in our DFT code, 128 runs (161 atoms): 146 to 1,354 s each on 16 vCPUs (AMD EPYC, Intel Xeon).", "HSE06 single point in our DFT code, 4 runs (161 atoms): 535 to 1,103 s each on 16 vCPUs (AMD EPYC, Intel Xeon)."]}